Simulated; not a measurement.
{"formula": "MgIn5", "space_group": "C2/m", "property": "optical response and colour of a metal", "method": {"name": "r²SCAN", "program": "dft", "known_error": "In our tests on 21 metals, its reflectance near 633 nm missed the measured one by 4 percentage points in the median, but by 19 to 28 in copper, TiN and AuAl₂, and in an earlier test by 38 in VN."}, "notes": ["The spectrum is that of independent particles, without local fields or spin–orbit coupling. The free electrons' damping isn't calculated, but taken as 0.1 eV. The transitions between bands are smeared by 0.1 eV, and their lifetimes, which would smooth peaks and dips, are left out.", "A reflectance is a flat surface's at normal incidence, and the colour is that of its mirror reflection in daylight. They and ε are means over polarisations. The film is free-standing and has that mean ε, and the sunlight is AM1.5G. The sphere is far smaller than the wavelength, and a value for a range is a mean over photon energy.", "The lowest plasmon is taken as the first energy at which ε₁ rises through zero with an ε₂ under 2, or under 5 if that zero is sharp. The strongest peak of energy loss can lie far higher. Over 8 eV ε₁ often grazes zero, so the plasmon can be many eV wide, and another zero could have counted. Its energy hasn't been tested against measurement."], "structure": {"cell": {"a": 10.703, "b": 3.327, "c": 9.248, "beta": 113.79}, "sites": [["Mg", "2a", 0, 0, 0], ["In", "2c", 0, 0, 0.5], ["In", "4i", 0.3301, 0, 0.6753], ["In", "4i", 0.3388, 0, 0.1592]], "relaxed_in": "r²SCAN", "starting_structure": "a calculated one from the Alexandria database"}, "values": {"unscreened_plasma_energy_of_free_electrons_eV": 8.36, "least_unscreened_plasma_energy_over_polarisations_eV": 8.19, "polarisation_of_plasmon_and_onset": "none, as they are those of the mean ε", "lowest_plasmon_eV": 11.19, "interband_onset_eV": null, "reflectance_percent": {"450 nm": 90, "550 nm": 90, "633 nm": 90, "650 nm": 90}, "permittivity_at_633_nm": {"ε1": -42, "ε2": 15}, "interband_ε2": {"0.5 eV": 209, "0.75 eV": 108, "1 eV": 72, "1.25 eV": 54, "1.5 eV": 33, "2 eV": 13, "3 eV": 4.0, "5 eV": 0.83}, "plasmonic_quality_−ε1/ε2_at_633_nm": 2.8, "colour_CIELAB": {"L*": 96, "a*": 0, "b*": 0, "C*": 0}, "sunlight_absorbed_by_an_opaque_piece_percent": 10, "daylight_through_a_10_nm_film_percent": 14, "width_of_hyperbolic_range_eV": 0.0, "absorption_of_a_small_sphere_in_water_um2_per_um3": {"400 to 700 nm": 3.4, "700 to 1350 nm": 0.91}, "mean_interband_ε2_from_800_to_2500_nm": 85}, "ground_state": {"method": "r²SCAN", "program": "dft", "energy_above_hull_meV_per_atom": 29, "magnetic_order": "none"}, "notes_on_the_results": {"notes": ["The free electrons' plasma energy is 8.36 eV (8.5 at 43° from a, 8.4 along b and 8.2 at 19° from c). With the transitions between bands, the lowest plasmon lies at 11.19 eV, where the mean ε₁ rises through zero and ε₂, with the free electrons' part, is 0.07.", "The mean ε₂ of the transitions between bands is already over 1 at 0.3 eV, the lowest energy that is looked at, so no onset is given. But it falls under 1 higher up. Counting only energies below 5 eV, it stays there longest from 4.72 eV, and that stretch lasts up to 19 eV, as far as is looked. A clear window, in which it stays under 1 just above the plasmon, is looked for only where the plasmon lies under 5 eV.", "The absorption of a small sphere of it in water has no strong, clear peak between 0.5 and 5 eV, but rises to 75 μm² per μm³ by 5 eV. The sphere's plasmon needs ε₁ near −3.5 and a small ε₂.", "The remaining notes are on the crystal's structure and ground state.", "The crystal's relaxation began in space group Cm with 6 atoms in the primitive cell, and ended within 0.03 Å of the higher symmetry of space group C2/m."]}, "run_times": {"this_property": ["r²SCAN single point with independent-particle optics (6 atoms, 432 k-points, 83 bands, k·p interpolation between the k-points): 2.9 min on 4 vCPUs (Intel Xeon)."]}}